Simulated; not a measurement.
{"formula": "Bi2Ge2Se5", "space_group": "P-3m1", "property": "point defect", "of": {"defect": "Se vacancy", "site": ["Se", "2d", "1/3", "2/3", 0.4128]}, "method": {"name": "HSE06 supercell at one k-point, with the atoms held where r²SCAN+rVV10 left them after a search in PBEsol, and corrected for its size", "program": "VASP 6.6.1, with our DFT code for the band gap and the permittivities, our DFT code for the step to the valence-band top, and pydefect 0.10.1 for the correction", "known_error": "Seven anion vacancies' levels were 0.5 eV from measured ones on average. Any check of this hybrid's levels against measurement, here or in the notes, used r²SCAN's step from the supercell's highest filled level to the valence-band top. None was repeated with the hybrid's own step, which is used here. That step is calculated in our DFT code, and is taken to be the same in VASP."}, "notes": ["The remaining notes are on the crystal's structure and ground state.", "The ground state's two gaps alone don't show whether spin–orbit coupling has inverted the bands.", "Without spin–orbit coupling, the gap in r²SCAN+rVV10 of a compound of Pb, Bi or Po can be far wider than the real one, as it is in PbTe and Bi₂Te₃.", "With spin–orbit coupling a gap in r²SCAN+rVV10 is usually too narrow, unless the bands are inverted, so it needn't be nearer the real one than the gap without."], "caution": "Some of these results are doubtful; see the notes after them.", "structure": {"cell": {"a": 4.061, "c": 16.313}, "sites": [["Bi", "2c", 0, 0, 0.3151], ["Ge", "2d", "1/3", "2/3", 0.0974], ["Se", "1a", 0, 0, 0], ["Se", "2d", "1/3", "2/3", 0.4128], ["Se", "2d", "1/3", "2/3", 0.8072]], "relaxed_in": "r²SCAN+rVV10", "starting_structure": "a calculated one, made by putting other elements into a structure from the Materials Project or the Crystallography Open Database and relaxing it with the learned potential PET-OMat"}, "values": {"host_band_gap_eV": 0.79, "stable_charges": [2, 0], "further_charges_may_be_stable": true, "transition_levels": [{"charges": "+2/0", "above_valence_band_eV": 0.65, "below_conduction_band_eV": 0.14}]}, "ground_state": {"method": "r²SCAN+rVV10", "program": "our DFT code", "energy_above_hull_meV_per_atom": 41, "magnetic_order": "none"}, "notes_on_the_results": {"notes": ["By its imaginary polar vibration the perfect crystal would distort at 0 K, and these numbers are for the undistorted form.", "Charges from +2 to 0 were calculated, in a supercell of 63 atoms whose images lie 10.7 Å apart. There, at one mean-value k-point, away from Γ, VASP relaxed nine defect structures with PBEsol, and then, with r²SCAN+rVV10, the best at each charge that the defect held. A relaxation stops, often at its first step in the second functional, once it is predicted to gain under 4 meV more in the first or 8 meV in the second, and that gain is counted. One that runs out of steps may have up to 50 meV left. The size correction (after Kumagai and Oba) uses a static permittivity taken as 26 to over 200 by axis. In our DFT code's perturbation theory with r²SCAN a polar vibration is imaginary, at 70i cm⁻¹, so the crystal has no static permittivity of its own, and that vibration is taken as real and very soft. Of three sites it is on the one that is lowest at a charge of +2, by 0.13 and 0.25 eV in PBEsol. Its other charges were started only there, and on another site its levels may differ.", "VASP then ran HSE06 on three of the defect's structures and on the perfect cell, with the atoms held. Those are the states that were stable in r²SCAN or might become so, and the hybrid hasn't tested any other charge. The valence-band top is the perfect cell's highest level, moved by HSE06's own step from its k-point to the true top, and the gap of 0.8 eV is HSE06's by our DFT code. These values leave out spin–orbit coupling, which narrows the ground state's gap by 0.37 eV. The step from the perfect cell's highest filled level to the valence-band top is 0.19 eV, by two HSE06 runs in our DFT code on r²SCAN+rVV10's structures: the perfect supercell at its one k-point, and the crystal's own cell on a k-mesh. Having only one k-point shifts that level, usually downwards through the exact exchange, and counting the step from it cancels that error.", "As the Fermi level rises through the gap, the defect's charge goes from +2 to 0. (+2/0) lies 0.65 eV above the valence-band top and 0.14 eV below the conduction-band bottom. It takes more than one electron at once, but there the charge +1 lies 0.02 eV higher, so near that a negative U isn't shown. No negative state was found to be stable in the gap.", "Counting from the valence-band top, the study from r²SCAN+rVV10's energies, in the same gap, has (+2/+1) at 0.51 eV; (+1/0) at 0.54 eV.", "At a charge of +2, its 3 nearest Bi (at first 2.84 Å away) move about 0.1 Å outwards. At a charge of 0, its 3 nearest Bi (at first 2.84 Å away) move about 0.15 Å inwards.", "No run was made at a negative charge, since the search stops where PBEsol shows no level of the defect's own for more electrons, so such a state isn't ruled out."]}, "run_times": {"this_property": ["Our DFT code, r²SCAN single point, 2 runs (9 atoms): 10 s (72 k-points) and 11 s (225 k-points) on 4 vCPUs (AMD EPYC).", "Our DFT code, r²SCAN single point with band energies (9 atoms, 144 k-points, bands at 95 k-points): 12 s on 16 vCPUs (AMD EPYC).", "Our DFT code, r²SCAN single point with band energies, 2 runs (9 atoms, 144 k-points): 12 s (bands at 20 k-points) and 13 s (bands at 15 k-points) on 4 vCPUs (AMD EPYC).", "Our DFT code, HSE06 single point with band energies (9 atoms, 98 k-points, bands at 5 k-points): 2.2 min on 16 vCPUs (Intel Xeon).", "Our DFT code, r²SCAN single point with band energies (9 atoms, 98 k-points, bands at 4 k-points): 7 s on 4 vCPUs (Intel Xeon 6975P-C).", "Our DFT code, r²SCAN DFPT Γ-point phonons, permittivity and Born charges with their ground state (9 atoms, 225 k-points, 1,152-point k-mesh for the density and further k-points of its own for the field's response): 9 s on one H100 GPU.", "pydefect, finite-size charge corrections, 10 runs: 2 to 4 s each on 4 vCPUs, summing to 25 s.", "Our DFT code, HSE06 single point of the perfect supercell for the step to the valence-band top (63 atoms, 1 k-point): 61 s on 16 vCPUs (Intel Xeon).", "Our DFT code, HSE06 single point with band edges for the step to the valence-band top (9 atoms, 98 k-points): 29 s on 16 vCPUs (Intel Xeon).", "Its runs, timed or not, include those on the perfect crystal, and the semilocal search for the defect's structures."]}}